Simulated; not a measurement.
{"series": "ZrO2 with 2 Sn on cation sites, in a cell of 32 formula units, as a (111) film", "what_changes": "the strain", "about": "These values are gathered from the members' own records, and the series may have further members that aren't given here. A pair of members is compared in the methods that have both. The methods disagree on it if two put it in opposite orders, each by more than any stated margin, and it's otherwise too close to tell if one is within that margin. Signs are counted likewise. A percentage is null where the mean size is within the margin. Agreement between methods doesn't show that they're right.", "quantities": [{"quantity": "the monoclinic (P2₁/c) phase's energy over that of the polar phase in the film's named orientation, in meV per formula unit"}, {"quantity": "the tetragonal (P4₂/nmc) phase's energy over that of the polar phase in the film's named orientation, in meV per formula unit"}, {"quantity": "the best-oriented polar phase's energy over that of the polar phase in the film's named orientation, in meV per formula unit"}, {"quantity": "the polar phase's gap, in eV", "methods_and_checks": ["DFT, from structures that the learned potential PET-MAD proposed. Each semilocal functional has its own relaxations, and any other method is a single point on those of r²SCAN+rVV10. A film is a bulk cell, strained from its own composition's stress-free polar phase. The gap counts a defect's level. The nearest checks against measurements follow. The HSE06 gap, against a film of Hf0.5Zr0.5O2: 6% too high on 1 value (mark 10%). This met our marks."], "agreement": {"margin": 0.03, "all methods": {"on_each_pair's_order": {"agree": 1, "disagree": 1, "too_close_to_tell": 1}}}}, {"quantity": "the barrier to uniform reversal by the tetragonal structure, in meV per formula unit"}, {"quantity": "the barrier to uniform reversal across the cation planes, in meV per formula unit"}, {"quantity": "the barrier on the lowest free path found, in meV per formula unit"}, {"quantity": "the polarisation that reverses by the tetragonal structure, in μC/cm²", "methods_and_checks": ["DFT, from structures that the learned potential PET-MAD proposed. Each semilocal functional has its own relaxations, and any other method is a single point on those of r²SCAN+rVV10. A film is a bulk cell, strained from its own composition's stress-free polar phase. The nearest checks against measurements follow, for r²SCAN+rVV10. The polarisation by the tetragonal route, against spontaneous ones inferred from Y-doped HfO2 films: 12% off on 3 values (mark 20%). This met our marks. That polarisation, against √3 times the remanent one of (111) HfO2 films with Ce, Y or Zr: 2.1 times as large on 5 values (mark 20%); the changes are 46% off; 2 of 2 go the right way. This missed our marks. A remanent value counts only the part of a film that is polar and switches."], "agreement": {"margin": 0.3, "all methods": {"on_each_pair's_order": {"agree": 3, "disagree": 0}}}}, {"quantity": "the polarisation that reverses across the cation planes, in μC/cm²", "methods_and_checks": ["DFT, from structures that the learned potential PET-MAD proposed. Each semilocal functional has its own relaxations, and any other method is a single point on those of r²SCAN+rVV10. A film is a bulk cell, strained from its own composition's stress-free polar phase. The nearest checks against measurements follow, for r²SCAN+rVV10. The polarisation by the tetragonal route, against spontaneous ones inferred from Y-doped HfO2 films: 12% off on 3 values (mark 20%). This met our marks. That polarisation, against √3 times the remanent one of (111) HfO2 films with Ce, Y or Zr: 2.1 times as large on 5 values (mark 20%); the changes are 46% off; 2 of 2 go the right way. This missed our marks. A remanent value counts only the part of a film that is polar and switches."], "agreement": {"margin": 0.3, "all methods": {"on_each_pair's_order": {"agree": 3, "disagree": 0}}}}]}